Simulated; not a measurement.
{"material": "amorphous HfO₂", "defect": "Cl in place of O", "method": "These results are calculated by density functional theory, in the hybrid HSE06 unless a key names another functional. The film is modelled by 6 periodic cells, with no surface, which were chosen from 12 for a low energy and a wide gap. First the learned potential PET-MAD-S 1.6 quenched them from the melt at about 70 K/ps, with springs to keep hot anions from pairing. r²SCAN then aged each by keeping whichever of over 100 local disturbances lowered it, and r²SCAN+rVV10 relaxed it to zero stress. Plain r²SCAN then relaxed its atoms once more. Each site is a random O atom of a cell. The film only relaxes about the defect, and isn't melted or annealed with it, so an impurity that was there during growth may be bonded otherwise. Our plane-wave PAW DFT code relaxed each charge at fixed volume and spin, first in r²SCAN (500 eV) from distorted starts and from the neighbouring charges' structures, and then in HSE06 (450 eV) from the best of those, at Γ. Spin–orbit coupling and zero-point motion are left out. Charged cells have Kumagai and Oba's correction, and vertical levels that of Gake et al., both in our own code, with the film's dielectric constants from perturbation theory in r²SCAN, at Γ in one to three of its cells.", "known_error": "In our tests, mostly on vacancies, H and main-group guests in oxides and nitrides, a site's thermodynamic level in HSE06 moved by 0.05 eV in VASP at the same structures (root mean square), by 0.2 in a cell four times as large, and by 0.2 with 60% more starts, which moved a mean of six sites by 0.1. Most hardly moved, and a few by 1 eV or more. Those starts moved HSE06's vertical levels by 0.4 eV, and formation energies in both HSE06 and r²SCAN by 0.2, apart from two sites in Si₃N₄. Where we compared them, HSE06's gaps of such cells lay from about 1.5 eV under measured ones (SiO₂ and AlN) to about 1 over (Nb₂O₅), so whether a level near an edge is in a real film's gap isn't settled.", "check_against_measurements": "In HSE06, eleven vertical levels in amorphous oxides were 0.9 eV from measured absorption, photoemission and detrapping energies (root mean square), which misses our bar of 0.6, though an absorption also has the attraction that these leave out. The error in a change was 1.2 eV, against 2.1 for predicting none. HSE06's thermodynamic levels in two silicate glasses failed against redox potentials in melts: under 80% of pairs were in order, and changes were worse than predicting none. A melt compensates each charge and these cells don't, and the errors follow the defect's charge, by about 1 eV for each unit.", "definitions": "A level is the Fermi level at which two relaxed charges are equal in energy, whatever barrier lies between them. A vertical level keeps the atoms of its first charge, and has no attraction between electron and hole. Each method's edges are its own highest filled and lowest empty levels of the same cell with nothing added. They can be tail states, and they and the film's own traps can lie on the miscoordinated atoms that a fast quench leaves. U is the level at which a charge gains an electron less that at which it loses one. It is given only at sites where every carrier is on or beside the defect, so its mean needn't be the difference of the mean levels. A carrier counts as spread if under about half of it lies in a sphere of 15 atoms' volume. So small a cell can't hold a shallow, hydrogen-like state. A state with no unpaired electron is spin-restricted. Each method has its own state of each charge, which is the lowest that it found, except that one with a spread carrier has to be 0.7 eV lower to count, and one with a carrier trapped elsewhere 0.5 eV. Charges that weren't tried can be lower, as the film itself can trap further carriers. A bond is any contact within 0.45 Å of the covalent radii's sum that no third atom bridges at over 80°. Formation energies have the Fermi level at the method's own valence edge, and exchange atoms with Cl₂ molecules and O₂ molecules. They leave out what the glass itself gained, where undoing the defect shows a gain. An atom's spin or share is that in its Voronoi cell.", "charges_tried": ["+1", "0", "−1"], "site": "4 of 6", "place_angstrom": [4.84, 5.41, 3.28], "bonds_of_the_O_that_was_there_in_r2scan": "Hf at 2.06, Hf at 2.11, Hf at 2.20 Å", "the_host_cells_atoms_by_number_of_bonds_in_r2scan": {"Hf": {"5": 1, "6": 12, "7": 23}, "O": {"2": 1, "3": 48, "4": 23}}, "structure_before_relaxing_made_from_the_r2scan_host": {"lattice_angstrom": [[10.731, 0.354, -0.204], [0.352, 11.184, -0.263], [-0.196, -0.263, 11.079]], "positions_angstrom": {"Hf1": [8.15, 4.39, 10.36], "Hf2": [6.52, 8.17, 0.96], "Hf3": [5.05, 9.75, 4.28], "Hf4": [5.68, 4.62, 1.51], "Hf5": [9.13, 2.59, 6.93], "Hf6": [9.93, 0.0, 9.22], "Hf7": [9.82, 0.9, 3.98], "Hf8": [9.76, 9.43, 1.29], "Hf9": [4.0, 7.22, 2.78], "Hf10": [4.37, 0.43, 7.4], "Hf11": [1.1, 4.89, 3.71], "Hf12": [6.21, 9.71, 9.57], "Hf13": [2.88, 9.16, 7.96], "Hf14": [6.88, 1.65, 9.15], "Hf15": [8.8, 4.62, 2.67], "Hf16": [0.75, 5.02, 8.54], "Hf17": [2.84, 2.95, 1.49], "Hf18": [4.22, 3.53, 9.6], "Hf19": [8.93, 1.56, 1.19], "Hf20": [5.09, 0.73, 1.25], "Hf21": [7.72, 10.66, 6.11], "Hf22": [0.79, 6.07, 0.69], "Hf23": [3.02, 6.62, 5.92], "Hf24": [1.5, 8.84, 3.81], "Hf25": [3.48, 6.77, 10.52], "Hf26": [1.32, 0.41, 6.57], "Hf27": [8.81, 7.66, 9.38], "Hf28": [3.44, 3.35, 5.3], "Hf29": [8.58, 8.11, 4.08], "Hf30": [6.67, 1.88, 3.67], "Hf31": [6.2, 4.93, 4.94], "Hf32": [9.03, 5.56, 6.01], "Hf33": [1.25, 0.03, 1.23], "Hf34": [10.7, 8.42, 6.75], "Hf35": [1.67, 1.64, 9.66], "Hf36": [5.88, 6.75, 8.15], "O37": [5.63, 9.95, 0.49], "O38": [5.1, 6.67, 1.01], "O39": [7.47, 6.11, 9.5], "O40": [10.81, 1.42, 2.28], "O41": [2.19, 3.48, 8.79], "O42": [7.95, 0.95, 5.09], "O43": [9.07, 11.05, 2.36], "O44": [10.54, 1.93, 5.62], "O45": [8.76, 2.49, 3.21], "O46": [7.03, 6.04, 6.59], "O47": [2.13, 6.72, 3.82], "O48": [0.91, 9.97, 7.49], "O49": [4.83, 2.74, 2.04], "O50": [7.5, 5.55, 1.09], "O51": [7.88, 6.13, 4.14], "O52": [3.53, 10.28, 5.97], "O53": [2.49, 0.38, 8.3], "O54": [5.38, 7.78, 9.98], "O55": [5.5, 0.1, 5.78], "O56": [1.67, 4.58, 1.75], "O57": [1.22, 2.21, 0.44], "O58": [6.34, -0.13, 8.14], "O59": [2.55, 7.16, 1.2], "O60": [5.06, 2.26, 8.2], "O61": [8.18, 8.28, 2.1], "O62": [4.12, 7.58, 7.42], "O63": [6.98, 1.55, 1.65], "O64": [10.22, 4.3, 7.11], "O65": [2.44, 3.2, 3.6], "O66": [2.91, 1.73, 6.24], "O67": [9.73, 9.28, 8.5], "O68": [1.78, 5.71, 10.11], "O69": [10.23, 11.03, 0.0], "O70": [3.05, 0.75, 1.72], "O71": [9.72, 6.76, 7.74], "O72": [7.91, 3.78, 5.74], "O73": [10.1, 5.19, 10.02], "O74": [3.5, 1.85, 10.62], "O75": [8.49, 0.78, 7.7], "O76": [9.36, 9.54, 5.64], "O77": [4.58, 10.01, 8.48], "O78": [1.73, 8.3, 5.84], "O79": [1.09, 10.66, 4.57], "O80": [3.34, 9.27, 3.18], "O81": [6.86, 3.97, 3.11], "O82": [3.91, 4.5, 0.41], "O83": [5.89, 0.49, 10.49], "O84": [5.64, 8.46, 2.71], "O85": [1.08, 9.51, 1.84], "O86": [5.39, 2.95, 4.89], "O87": [10.1, 4.61, 4.29], "O88": [6.19, 3.38, 10.49], "O89": [7.15, 8.39, 8.21], "O90": [10.33, 7.99, -0.09], "O91": [2.65, 8.36, 9.71], "O92": [4.42, 7.64, 4.81], "O93": [6.98, 9.12, 4.89], "O94": [10.78, 1.75, 8.21], "O95": [1.06, -0.29, 10.27], "O96": [4.49, 5.06, 6.08], "O97": [8.91, 12.51, 9.95], "O98": [8.02, 9.16, -0.31], "O99": [4.52, 5.47, 9.13], "O100": [-0.42, 8.39, 3.39], "O101": [1.52, 6.6, 7.56], "O102": [5.43, 0.21, 3.24], "O103": [2.0, 4.79, 5.6], "O104": [8.94, 3.34, 11.97], "O105": [10.29, 6.02, 2.15], "O106": [8.04, 3.32, 8.59], "O107": [10.03, 7.14, 5.25], "Cl108": [4.84, 5.41, 3.28]}}, "gap_in_hse06_ev": 5.55, "gap_in_r2scan_ev": 4.42, "levels": [{"charges": "+1/0", "above_valence_edge_in_hse06_ev": 5.23, "below_conduction_edge_in_hse06_ev": 0.32, "above_valence_edge_in_r2scan_ev": 4.36, "notes_on_hse06": ["Here the spin changes on the atoms beside the Cl, and hardly on the Cl itself."]}, {"charges": "0/−1", "above_valence_edge_in_hse06_ev": 4.83, "below_conduction_edge_in_hse06_ev": 0.72, "above_valence_edge_in_r2scan_ev": 4.07, "notes_on_hse06": ["Here the spin changes on the atoms beside the Cl, and hardly on the Cl itself."]}, {"charges": "+1/−1", "above_valence_edge_in_hse06_ev": 5.03, "below_conduction_edge_in_hse06_ev": 0.52, "above_valence_edge_in_r2scan_ev": 4.22}], "vertical_levels": [{"from_charge": "0", "to_charge": "+1", "above_valence_edge_in_hse06_ev": 3.99, "below_conduction_edge_in_hse06_ev": 1.56}, {"from_charge": "−1", "to_charge": "0", "above_valence_edge_in_hse06_ev": 3.42, "below_conduction_edge_in_hse06_ev": 2.13}], "u_by_charge_in_hse06_ev": {"0": -0.4}, "states_in_hse06": [{"charge": "+1", "unpaired_electrons": 0, "lowest_of_the_charges_tried_at_fermi_levels": "below 5.03 eV", "formation_energy_in_hse06_ev": 0.02, "formation_energy_in_r2scan_ev": 0.77, "correction_included_in_hse06_ev": 0.18, "bonds_of_the_added_Cl": "Hf at 2.49, Hf at 2.72, Hf at 2.73, Hf at 2.84 Å", "other_minima": [{"uncorrected_energy_over_this_in_hse06_ev": 0.1, "unpaired_electrons": 0}], "unpaired_electrons_tried_in_either_method": [0], "starts": {"HSE06": 2, "r²SCAN": 10}, "largest_force_ev_per_angstrom": 0.01, "relaxed_positions_of_atoms_that_moved_over_0.15_angstrom": {"Hf4": [5.94, 3.98, 1.32], "Hf9": [3.84, 7.49, 2.63], "Hf31": [6.36, 4.78, 5.17], "O38": [4.95, 6.86, 1.0], "O42": [7.92, 0.82, 5.01], "O43": [8.82, 11.19, 2.17], "O46": [7.14, 5.99, 6.69], "O47": [2.01, 6.82, 3.75], "O49": [4.71, 2.55, 2.27], "O50": [7.45, 5.4, 1.09], "O59": [2.45, 7.31, 1.1], "O63": [6.87, 1.99, 1.53], "O65": [2.3, 3.11, 3.6], "O76": [9.26, 9.45, 5.8], "O80": [3.2, 9.38, 3.16], "O82": [4.12, 4.34, 0.46], "O86": [5.46, 2.86, 5.01], "O100": [-0.65, 8.8, 3.54], "Cl108": [4.45, 5.17, 3.27]}}, {"charge": "0", "unpaired_electrons": 1, "carriers": "on or beside the defect", "formation_energy_in_hse06_ev": 5.26, "formation_energy_in_r2scan_ev": 5.13, "bonds_of_the_added_Cl": "Hf at 2.46, Hf at 2.58, Hf at 2.69, Hf at 2.75, Hf at 2.79, Hf at 2.98 Å", "atoms_with_most_spin": [{"atom": "Hf31", "spin": 0.33, "from_the_added_atom_angstrom": 2.7, "bonds": "O at 2.13, O at 2.15, O at 2.21, O at 2.26, O at 2.27, O at 2.27, O at 2.50, Cl at 2.69 Å"}, {"atom": "Hf9", "spin": 0.13, "from_the_added_atom_angstrom": 2.5, "bonds": "O at 2.03, O at 2.06, O at 2.07, O at 2.15, O at 2.18, O at 2.32, Cl at 2.46 Å"}], "other_minima": [{"uncorrected_energy_over_this_in_hse06_ev": -0.48, "unpaired_electrons": 1, "carriers": "some trapped elsewhere in the film"}], "unpaired_electrons_tried_in_either_method": [1], "starts": {"HSE06": 2, "r²SCAN": 14}, "largest_force_ev_per_angstrom": 0.022, "relaxed_positions_of_atoms_that_moved_over_0.15_angstrom": {"Hf3": [5.15, 10.01, 4.21], "Hf4": [5.74, 4.57, 1.26], "Hf23": [2.98, 6.45, 5.93], "Hf31": [5.99, 5.19, 4.88], "O49": [4.84, 2.71, 1.88], "O52": [3.79, 10.18, 5.94], "O55": [5.6, 0.32, 5.76], "O65": [2.2, 2.96, 3.59], "O80": [3.37, 9.19, 3.43], "O81": [6.74, 4.1, 3.04], "O92": [4.64, 6.94, 4.75], "O96": [4.34, 4.86, 6.22], "Cl108": [3.98, 4.88, 3.12]}}, {"charge": "−1", "unpaired_electrons": 0, "carriers": "on or beside the defect", "lowest_of_the_charges_tried_at_fermi_levels": "above 5.03 eV", "formation_energy_in_hse06_ev": 10.09, "formation_energy_in_r2scan_ev": 9.21, "correction_included_in_hse06_ev": -0.05, "bonds_of_the_added_Cl": "Hf at 2.46, Hf at 2.58, Hf at 2.75, Hf at 2.79, Hf at 3.18 Å", "other_minima": [{"uncorrected_energy_over_this_in_hse06_ev": -0.18, "unpaired_electrons": 2, "carriers": "some trapped elsewhere in the film"}, {"uncorrected_energy_over_this_in_hse06_ev": 0.14, "unpaired_electrons": 0}], "unpaired_electrons_tried_in_either_method": [0, 2], "starts": {"HSE06": 3, "r²SCAN": 23}, "largest_force_ev_per_angstrom": 0.025, "relaxed_positions_of_atoms_that_moved_over_0.15_angstrom": {"Hf4": [5.81, 4.47, 1.31], "Hf5": [9.28, 2.64, 7.12], "Hf9": [3.88, 7.46, 2.67], "Hf16": [1.13, 5.07, 8.31], "Hf17": [2.86, 2.9, 1.63], "Hf28": [3.42, 3.59, 5.46], "Hf31": [6.43, 4.79, 5.13], "Hf32": [9.19, 5.58, 6.04], "Hf35": [1.74, 1.52, 9.78], "O41": [2.21, 3.36, 9.1], "O46": [7.22, 6.01, 6.66], "O47": [2.03, 6.85, 3.74], "O64": [10.35, 4.35, 7.19], "O72": [8.08, 3.76, 5.81], "O74": [3.62, 1.69, 10.72], "O80": [3.25, 9.39, 3.11], "O92": [4.34, 7.72, 4.71], "O94": [10.79, 1.77, 8.36], "O96": [4.73, 5.22, 6.1], "O101": [1.6, 6.97, 7.63], "O103": [2.44, 4.69, 6.91], "Cl108": [4.37, 5.14, 3.33]}}]}